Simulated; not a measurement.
{"about": "The threshold displacement energy is the least kinetic energy that one atom of a crystal has to be given for a defect to be left behind. It decides which ions and electrons damage the crystal in plasma etching, ion implantation and electron microscopy, and it depends strongly on the direction of the kick.", "case": "N, bonded to 3 B, in BN (hexagonal BN structure), kicked in one direction (random direction 4, along [1 −0.27 −0.73 −0.74], 64° from pointing at a bonded neighbour)", "series": ["Displacing N, bonded to 3 B, in BN (hexagonal BN structure), as the kick's direction (indexed in hexagonal axes) changes", "Displacing an atom X, bonded to 3 A, in crystals AX of the hexagonal BN structure, with the kick's direction fixed (random direction 4, along [1 −0.27 −0.73 −0.74], 64° from pointing at a bonded neighbour), as the crystal changes"], "method": "Born–Oppenheimer molecular dynamics in r²SCAN, in VASP (plane waves to 400 eV, the PAW files B_GW, N_GW_new, the Γ point alone, no spin, and Gaussian smearing of 0.1 eV), in a cell of 192 atoms at the lattice constants of r²SCAN+rVV10. One atom of the relaxed crystal is given the kick, and our own velocity Verlet integrator moves the atoms on VASP's forces. Friction on the half of the atoms that lie farthest from the kick stands in for the rest of the crystal. A trajectory ends once every atom is back on a site of its own element, though not necessarily its first one, or once the damage has stopped changing. What is left is then relaxed, and counts as damage if an atom is still out of place and the cell lies over 0.5 eV above the perfect one. The kick is raised in strides of 20%, or more while no atom gets far, and the first stride that leaves damage is halved. Where an atom first went over 1.8 bonds and came back, at under two thirds of the threshold, the kicks 9.5% on either side are tried too. This is the bulk crystal, in which the next layer stops an atom that would leave a monolayer.", "limits": "The nuclei are classical and start at rest, with no thermal or zero-point motion, which would blur the threshold. The electrons stay in their lowest state without spin, so excited states and doping play no part. The cell as a whole is neutral, though a vacancy and an interstitial in it can take opposite charges. Damage counts as lasting if it's still there at the end, however small the barrier to its healing, so much of it may not survive at room temperature. A stronger kick doesn't always leave more damage, and a narrow window of damage can be missed between the kicks that were tried, or below them.", "tests_of_the_method": "The cell's size, the friction and the rules for ending a trajectory were tested without DFT, on 180 thresholds in eight classical models of Si, diamond, SiC, GaN, CdTe, quartz and MgO, against longer runs in cells of about 4,000 atoms with no friction, and with the damage relaxed in both. Of the thresholds for any damage, 60% were the same and 86% within 20%, but 8% differed by over a factor of 1.5, and those for a vacancy and an interstitial did about as well. In the same models a search in steps of 9.5% found a lower window of damage in a tenth of the cases, a median 30% lower. The PAW files' errors at short range are from two free atoms' energy in r²SCAN, in VASP at 400 eV, less that with all electrons, in PySCF. Of 24 relaxed vacancy–interstitial pairs that were drawn at random (in Al2O3, AlN, GaAs, Ge, MgO, Si3N4, SiC, SiGe, SiO2), and run for 0.5 ps at about 250 K, 24 lasted. ", "lab_check": "In crystals of this sort these thresholds haven't been checked against measurements. In oxides, the same method's least thresholds for O came out 60% and 72% under two measured ones.", "crystal_in_r²SCAN": {"name": "BN (hexagonal BN structure)", "axes_in_which_directions_are_indexed_Å": {"a": [2.498, 0.0, 0.0], "b": [-1.249, 2.164, 0.0], "c": [0.0, 0.0, 6.498]}, "volume_per_atom_Å³": 8.78, "masses_Da": {"B": 10.81, "N": 14.01}, "shortest_distance_between_the_supercell's_images_Å": 13.0, "the_struck_atom's_bonds_Å": {"B": [1.44, 1.44, 1.44]}, "note": "The cell, and so its axes and volume, are r²SCAN+rVV10's.", "the_struck_atom's_Bader_charge": -2.21, "mean_Bader_charges": {"B": 2.21, "N": -2.22}}, "direction": {"name": "random direction 4, along [1 −0.27 −0.73 −0.74], 64° from pointing at a bonded neighbour", "unit_vector": [0.605, 0.16, -0.78], "atoms_near_its_line": [{"element": "B", "ahead_Å": 0.23, "aside_Å": 1.42}, {"element": "B", "ahead_Å": 0.64, "aside_Å": 1.29}, {"element": "B", "ahead_Å": 4.05, "aside_Å": 0.66}, {"element": "N", "ahead_Å": 4.28, "aside_Å": 0.77}]}, "threshold_displacement_energy_in_r²SCAN": {"for_any_lasting_damage": {"eV": 28.4, "between_eV": [27.1, 29.7]}, "for_a_vacancy_and_an_interstitial": {"eV": 28.4, "between_eV": [27.1, 29.7]}, "about": "Each is the middle of the two kicks that it lies between. The second needs an empty site: one that is left over when as many sites as possible are each given an atom of their own, within 0.8 of their shortest bond, or 0.65 for an atom of another element that has a nearer site. The second is usually sought up to three times the first, or 153 eV. The first also counts switched bonds and swapped atoms, if they cost over 0.5 eV. Either counts damage among any of the crystal's elements, and not only the struck one."}, "kicks_tried_in_r²SCAN": [{"kick_eV": 11.9, "outcome": "no damage: the crystal healed", "farthest_move_of_the_struck_atom_Å": 1.53, "most_kinetic_energy_of_another_atom_eV": 1.1, "fs": 64, "steps": 36, "drift_in_energy_as_percent_of_the_kick": 1.3}, {"kick_eV": 14.3, "outcome": "no damage: the crystal healed", "farthest_move_of_the_struck_atom_Å": 1.74, "most_kinetic_energy_of_another_atom_eV": 1.3, "fs": 99, "steps": 52, "drift_in_energy_as_percent_of_the_kick": -0.4}, {"kick_eV": 17.2, "outcome": "no damage: the crystal healed", "farthest_move_of_the_struck_atom_Å": 2.0, "most_kinetic_energy_of_another_atom_eV": 1.7, "fs": 101, "steps": 60, "drift_in_energy_as_percent_of_the_kick": -0.3}, {"kick_eV": 20.6, "outcome": "no damage: the crystal healed", "farthest_move_of_the_struck_atom_Å": 3.0, "most_kinetic_energy_of_another_atom_eV": 1.8, "fs": 180, "steps": 89, "drift_in_energy_as_percent_of_the_kick": -0.2}, {"kick_eV": 24.8, "outcome": "no damage: the crystal healed", "farthest_move_of_the_struck_atom_Å": 3.17, "most_kinetic_energy_of_another_atom_eV": 2.3, "fs": 173, "steps": 96, "drift_in_energy_as_percent_of_the_kick": -0.4}, {"kick_eV": 27.1, "outcome": "no damage: the crystal healed", "farthest_move_of_the_struck_atom_Å": 3.03, "most_kinetic_energy_of_another_atom_eV": 3.0, "fs": 170, "steps": 94, "drift_in_energy_as_percent_of_the_kick": -0.4}, {"kick_eV": 29.7, "outcome": "damage (empty sites: 1 N; atoms between sites or sharing one: 1 N; atoms that are shifted, but keep their neighbours: 1 B)", "farthest_move_of_the_struck_atom_Å": 3.15, "most_kinetic_energy_of_another_atom_eV": 3.1, "stored_energy_eV": 9.35, "fs": 282, "steps": 132, "drift_in_energy_as_percent_of_the_kick": -0.3}], "course_of_the_weakest_damaging_kick_in_r²SCAN": {"kick_eV": 29.7, "columns": ["fs", "the struck atom's distance from its site, Å", "its kinetic energy, eV", "the cell's potential energy, eV"], "rows": [[2.78, 0.55, 26.71, 2.95], [3.91, 0.77, 24.88, 4.68], [5.08, 0.98, 23.0, 6.4], [8.18, 1.49, 17.9, 10.84], [11.67, 2.0, 14.01, 13.95], [17.34, 2.71, 8.86, 18.0], [26.34, 3.14, 1.5, 19.01], [40.08, 2.75, 2.01, 20.8], [58.44, 2.75, 0.37, 21.7], [87.14, 2.78, 0.05, 19.41], [130.48, 2.7, 0.02, 17.08], [195.22, 2.44, 0.13, 15.88]], "highest_potential_energy": {"eV": 22.62, "as_percent_of_the_kick": 76, "fs": 52.8, "the_struck_atom's_distance_from_its_site_Å": 2.67}, "most_kinetic_energy_of_another_atom": {"element": "N", "eV": 3.08, "fs": 27.9}, "closest_approaches_Å": {"B–B": 1.97, "B–N": 1.19, "N–N": 1.3}, "error_of_the_PAW_files_for_two_free_atoms_that_close_as_percent_of_the_kick": {"B–N": 0.0, "N–N": 0.1}}, "what_it_leaves_in_r²SCAN": {"kick_eV": 29.7, "the_struck_atom_ends": "between sites, 2.5 Å from its start", "empty_sites": [{"element": "N", "from_the_struck_atom's_site_Å": 0.0}], "atoms_out_of_place": 2, "those_atoms": [{"atom": "the struck N (number 2)", "moved_Å": 2.51, "nearest_site": "N", "from_that_site_Å": 1.52, "from_the_nearest_empty_site_or_its_periodic_image_Å": 2.51, "neighbours_Å": [["B", 1.41], ["B", 1.47], ["N", 1.51]]}, {"atom": "another B (number 1)", "moved_Å": 0.72, "nearest_site": "B", "from_that_site_Å": 0.72, "from_the_nearest_empty_site_or_its_periodic_image_Å": 1.96, "neighbours_Å": [["N", 1.41], ["N", 1.44], ["N", 1.46]], "note": "It keeps the neighbours that it started with."}], "atoms_that_took_a_like_atom's_site": 0, "stored_energy_eV": 9.35, "stored_as_percent_of_the_kick": 31}, "energies_by_method": {"about": "Single points in VASP, without spin, on the r²SCAN structures from the kick of 29.7 eV, each less the perfect cell's energy in the same method. They show how far the methods agree on the energies behind the threshold, and aren't thresholds themselves.", "potential_energy_of_its_highest_frame": {"r²SCAN": {"eV": 22.62}, "PBEsol": {"eV": 21.0, "percent_over_r²SCAN": -7.2}, "RPBE": {"eV": 21.12, "percent_over_r²SCAN": -6.7}, "HSE06": {"eV": 23.49, "percent_over_r²SCAN": 3.9}, "with_other_settings": {"r²SCAN on four k-points": {"eV": 22.65, "percent_over_r²SCAN": 0.1}}, "the_methods_agree_on_its_sign": true}, "energy_stored_in_the_relaxed_damage": {"r²SCAN": {"eV": 9.35}, "PBEsol": {"eV": 8.77, "percent_over_r²SCAN": -6.2}, "RPBE": {"eV": 8.89, "percent_over_r²SCAN": -4.9}, "HSE06": {"eV": 9.42, "percent_over_r²SCAN": 0.7}, "with_other_settings": {"r²SCAN on four k-points": {"eV": 9.36, "percent_over_r²SCAN": 0.1}}, "the_methods_agree_on_its_sign": true}, "spin": "In r²SCAN, a start from parallel moments on the atoms around the damage finds no lower state with spin."}, "projectiles_from_r²SCAN's_threshold_for_any_damage": {"about": "The least energy with which each could hand a free atom of this element 28.4 eV, in one head-on collision. These aren't a real ion's thresholds: it loses energy on its way in and pushes on several atoms at once, but in a compound can hand on more by way of another element's atom.", "ions_eV": {"H": 113.0, "He": 41.1, "B": 28.9, "F": 29.1, "Ar": 36.9, "As": 53.5, "Xe": 81.5}, "electron_keV": 157.0}, "structures": {"about": "Lengths are in Å, positions are Cartesian, and atoms are counted from 0.", "primitive_cell": {"symbols": ["B", "B", "N", "N"], "cell": [[2.4985, 0.0, 0.0], [-1.2492, 2.1637, 0.0], [0.0, 0.0, 6.4979]], "positions": [[0.0, 1.4425, 1.6245], [1.2492, 0.7212, 4.8734], [0.0, 1.4425, 4.8734], [1.2492, 0.7212, 1.6245]]}, "struck_atom_of_the_primitive_cell": 2, "supercell_in_primitive_vectors": [[0, 0, 2], [5, 4, 1], [-1, 4, 1]], "struck_atom_of_the_supercell": {"number": 2, "starts_at": [0.0, 1.442, 4.873]}, "supercell_after_the_kick_of_29.7_eV": {"symbols": ["B", "B", "N", "N", "B", "B", "N", "N", "B", "B", "N", "N", "B", "B", "N", "N", "B", "B", "N", "N", "B", "B", "N", "N", "B", "B", "N", "N", "B", "B", "N", "N", "B", "B", "N", "N", "B", "B", "N", "N", "B", "B", "N", "N", "B", "B", "N", "N", "B", "B", "N", "N", "B", "B", "N", "N", "B", "B", "N", "N", "B", "B", "N", "N", "B", "B", "N", "N", "B", "B", "N", "N", "B", "B", "N", "N", "B", "B", "N", "N", "B", "B", "N", "N", "B", "B", "N", "N", "B", "B", "N", "N", "B", "B", "N", "N", "B", "B", "N", "N", "B", "B", "N", "N", "B", "B", "N", "N", "B", "B", "N", "N", "B", "B", "N", "N", "B", "B", "N", "N", "B", "B", "N", "N", "B", "B", "N", "N", "B", "B", "N", "N", "B", "B", "N", "N", "B", "B", "N", "N", "B", "B", "N", "N", "B", "B", "N", "N", "B", "B", "N", "N", "B", "B", "N", "N", "B", "B", "N", "N", "B", "B", "N", "N", "B", "B", "N", "N", "B", "B", "N", "N", "B", "B", "N", "N", "B", "B", "N", "N", "B", "B", "N", "N", "B", "B", "N", "N", "B", "B", "N", "N"], "cell": [[0.0, 0.0, 12.9958], [7.4954, 8.6549, 6.4979], [-7.4954, 8.6549, 6.4979]], "positions": [[-0.06, 1.5, 1.52], [1.58, 0.43, 4.3], [1.08, 0.15, 3.02], [1.24, 0.82, 1.68], [-0.01, 1.45, 8.15], [1.3, 0.7, 11.36], [0.05, 1.42, 11.36], [1.24, 0.73, 8.17], [-1.26, 3.61, 8.12], [0.06, 2.86, 11.35], [-1.19, 3.57, 11.36], [-0.01, 2.89, 8.14], [-1.27, 3.63, 14.56], [-0.08, 2.71, 17.9], [-1.24, 3.57, 17.89], [-0.02, 2.92, 14.5], [-2.51, 5.77, 8.1], [-1.18, 5.02, 11.38], [-2.42, 5.73, 11.44], [-1.26, 5.05, 8.11], [-2.51, 5.78, 14.65], [-1.22, 5.01, 17.88], [-2.46, 5.75, 17.87], [-1.26, 5.06, 14.61], [-3.77, 7.92, 8.12], [-2.41, 7.17, 11.45], [-3.66, 7.89, 11.48], [-2.51, 7.22, 8.1], [-3.76, 7.94, 14.67], [-2.46, 7.19, 17.87], [-3.7, 7.92, 17.88], [-2.51, 7.22, 14.67], [-4.96, 10.15, 8.08], [-3.66, 9.33, 11.39], [-4.9, 10.03, 11.2], [-3.76, 9.39, 8.11], [-5.01, 10.1, 14.64], [-3.69, 9.36, 17.87], [-4.94, 10.09, 17.87], [-3.76, 9.38, 14.65], [1.24, 3.61, 8.12], [2.57, 2.88, 11.36], [1.32, 3.59, 11.35], [2.49, 2.89, 8.13], [1.24, 3.63, 14.52], [2.51, 2.8, 17.79], [1.21, 3.45, 17.84], [2.5, 2.92, 14.51], [-0.01, 5.77, 8.11], [1.33, 5.03, 11.35], [0.08, 5.75, 11.36], [1.24, 5.05, 8.11], [-0.01, 5.78, 14.6], [1.25, 4.93, 17.85], [0.03, 5.71, 17.86], [1.24, 5.06, 14.57], [-1.26, 7.94, 8.11], [0.08, 7.19, 11.38], [-1.17, 7.9, 11.41], [-0.01, 7.22, 8.11], [-1.26, 7.94, 14.65], [0.04, 7.17, 17.86], [-1.2, 7.9, 17.86], [-0.01, 7.22, 14.63], [-2.5, 10.11, 8.11], [-1.18, 9.35, 11.42], [-2.43, 10.06, 11.43], [-1.26, 9.38, 8.12], [-2.51, 10.1, 14.63], [-1.2, 9.35, 17.87], [-2.44, 10.09, 17.87], [-1.26, 9.38, 14.64], [-3.76, 12.26, 14.6], [-2.43, 11.54, 17.88], [-3.67, 12.27, 17.87], [-2.51, 11.54, 14.61], [-3.74, 12.29, 21.06], [-2.46, 11.5, 24.37], [-3.73, 12.2, 24.35], [-2.5, 11.55, 21.1], [2.49, 5.77, 8.09], [3.84, 5.07, 11.38], [2.58, 5.77, 11.36], [3.73, 5.05, 8.08], [2.5, 5.78, 14.59], [3.77, 4.99, 17.85], [2.5, 5.68, 17.84], [3.75, 5.07, 14.6], [1.24, 7.94, 8.1], [2.59, 7.21, 11.37], [1.33, 7.92, 11.37], [2.48, 7.22, 8.08], [1.24, 7.94, 14.63], [2.52, 7.14, 17.84], [1.29, 7.89, 17.85], [2.49, 7.22, 14.62], [-0.01, 10.1, 8.13], [1.31, 9.36, 11.38], [0.06, 10.08, 11.39], [1.24, 9.38, 8.12], [-0.01, 10.1, 14.62], [1.29, 9.34, 17.87], [0.05, 10.07, 17.88], [1.24, 9.38, 14.63], [-1.26, 12.26, 14.58], [0.06, 11.52, 17.91], [-1.18, 12.26, 17.91], [-0.01, 11.54, 14.59], [-1.25, 12.27, 21.14], [0.04, 11.52, 24.37], [-1.22, 12.23, 24.36], [-0.01, 11.54, 21.15], [-2.51, 14.42, 14.53], [-1.17, 13.71, 17.95], [-2.4, 14.46, 17.91], [-1.27, 13.7, 14.52], [-2.5, 14.44, 21.13], [-1.22, 13.67, 24.35], [-2.48, 14.38, 24.34], [-1.25, 13.71, 21.15], [3.73, 7.94, 8.05], [5.12, 7.27, 11.43], [3.84, 7.94, 11.39], [4.98, 7.21, 8.01], [3.74, 7.94, 14.63], [5.03, 7.17, 17.84], [3.77, 7.88, 17.84], [4.99, 7.22, 14.65], [2.49, 10.1, 8.11], [3.81, 9.38, 11.39], [2.55, 10.09, 11.38], [3.74, 9.38, 8.07], [2.49, 10.1, 14.62], [3.79, 9.33, 17.85], [2.54, 10.06, 17.87], [3.74, 9.38, 14.63], [1.24, 12.27, 14.59], [2.55, 11.51, 17.91], [1.31, 12.24, 17.95], [2.49, 11.54, 14.61], [1.24, 12.27, 21.16], [2.53, 11.53, 24.37], [1.28, 12.25, 24.37], [2.49, 11.54, 21.15], [-0.02, 14.42, 14.51], [1.32, 13.69, 18.02], [0.07, 14.43, 18.03], [1.24, 13.7, 14.57], [0.0, 14.43, 21.17], [1.28, 13.69, 24.37], [0.03, 14.4, 24.35], [1.24, 13.71, 21.18], [-1.26, 16.58, 14.5], [0.1, 15.89, 18.04], [-1.12, 16.7, 17.97], [-0.04, 15.84, 14.48], [-1.25, 16.6, 21.16], [0.04, 15.84, 24.36], [-1.22, 16.55, 24.34], [-0.01, 15.87, 21.17], [4.98, 10.1, 8.05], [6.37, 9.54, 11.44], [5.05, 10.11, 11.4], [6.23, 9.38, 8.01], [4.99, 10.1, 14.64], [6.29, 9.34, 17.84], [5.04, 10.06, 17.84], [6.24, 9.38, 14.66], [3.74, 12.26, 14.6], [5.06, 11.5, 17.87], [3.81, 12.22, 17.91], [4.99, 11.54, 14.62], [3.74, 12.27, 21.14], [5.0, 11.55, 24.39], [3.76, 12.26, 24.37], [4.99, 11.55, 21.08], [2.49, 14.42, 14.59], [3.82, 13.66, 17.97], [2.58, 14.38, 18.07], [3.74, 13.7, 14.58], [2.49, 14.43, 21.19], [3.77, 13.7, 24.38], [2.53, 14.42, 24.38], [3.74, 13.71, 21.17], [1.2, 16.53, 14.88], [2.6, 15.81, 18.09], [1.37, 16.54, 18.1], [2.49, 15.85, 14.63], [1.24, 16.6, 21.17], [2.54, 15.86, 24.38], [1.29, 16.57, 24.37], [2.49, 15.87, 21.19]]}}, "run_times": ["r²SCAN+rVV10 relaxation of the crystal's own cell in VASP (4 atoms): 203 s on 16 vCPUs (Intel Xeon).", "r²SCAN relaxation in VASP (192 atoms): 272 s on 32 vCPUs (Intel Xeon).", "a leg of a r²SCAN trajectory in VASP, 8 runs (192 atoms): 615 to 3,641 s each on 32 vCPUs (AMD EPYC, Intel Xeon).", "r²SCAN relaxation after a trajectory, in VASP (192 atoms): 456 s on 32 vCPUs (Intel Xeon).", "single points in VASP (r²SCAN, PBEsol, RPBE), 3 runs (192 atoms): 135 to 157 s each on 32 vCPUs (AMD EPYC).", "single point in VASP (r²SCAN), 4 runs (192 atoms): 153 to 555 s each on 32 vCPUs (AMD EPYC).", "single points in VASP (r²SCAN, HSE06), 3 runs (192 atoms): 625 to 742 s each on 32 vCPUs (AMD EPYC).", "r²SCAN single point in VASP, with Bader's charges by critic2 (192 atoms): 228 s on 32 vCPUs (AMD EPYC)."]}